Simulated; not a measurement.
{"molecule": "ZnH(CF3)", "what": "The cross section and rate for the ionisation of hydrido(trifluoromethyl)zinc by electrons, with its polarisability, in the gas", "formula": "CHF3Zn", "ligands": {"CF3": "trifluoromethyl"}, "about": "Each species is calculated as one molecule in vacuum, in its lowest form found. Molecules are chosen to fill series, and some have never been made.", "series": ["The ions of MH(CF3), in the gas", "The ions of Zn(CF3)X, in the gas", "The ions of ZnHX, in the gas", "The ions of ZnH₂₋ₙ(CF3)ₙ, in the gas"], "method": {"structure": "The lowest form found of the neutral, a singlet, from starts that the learned potential OrbMol-v2 proposed. It was relaxed in ωB97X-D3(BJ), in PySCF.", "cross_section": "The binary-encounter-Bethe (BEB) model of Kim and Rudd (Phys. Rev. A 50, 3954), a formula with no fitted constant, on the binding and kinetic energies of Hartree–Fock orbitals from PySCF 2.15.1. Those are in def2-TZVP. The level with the largest share (92%) of the orbital that ωB97X-D3(BJ)'s ion lacks is moved to ωB97M-V's vertical ionisation energy, as is any that lies above that, and the others keep Hartree–Fock's energies, which are often too deep. The rates depend strongly on those levels, so they're rougher than the peak. It's the total over all the ions that a collision gives, but leaves out excitation followed by autoionisation. Orbitals of like energies are listed together. Atoms beyond Ne have that basis uncontracted, and SBKJC core potentials, after Huo and Kim (Chem. Phys. Lett. 319, 576). Ionisation from those cores is left out.", "on_G₀W₀'s_levels": "The same sum, on ωB97X-D3(BJ)'s orbitals in that basis, with their binding energies from PySCF's G₀W₀ (density-fitted, by analytic continuation), and with no level moved. Each estimates a band of the photoelectron spectrum, without spin–orbit coupling, though beyond about 20 eV a real band often breaks up into satellites. Levels that DFT puts deeper than 40 eV only keep DFT's energies, and are marked so. A level's make-up is Löwdin's, in the free atoms' orbitals.", "dipole_and_polarisability": "ωB97M-V without its VV10 term, in PySCF, with all electrons in x2c-TZVPPall and diffuse functions. The polarisability is the electronic part alone, from the dipole in small static fields."}, "checks_against_measurements": ["On 13 measured peak cross sections of main-group molecules (etchants, CO2 and halides of Si, Ga, Ge and Sn), BEB on Hartree–Fock's levels is off by a mean of 1.54 Å² (20.6%), and it misses the limits that were set beforehand (20% in values, 50% in their differences, and 85% of those with the right sign). Its mean signed error is -9.8%, and its largest is 3.71 Å². Its differences between related molecules are 38% off, and 10 of the 11 that are clearly not zero have the right sign. On those 13, BEB on G₀W₀'s levels is off by 22.7%, and misses the limits too. On 7 more (alcohols, oxides of nitrogen and C2H2), which are too few to judge, the two are off by 12.5% and 20.6%, or 16.1% and 19.5% with a rough value for SiMe4.", "The rates, and the cross sections away from the peak, aren't checked.", "On 240 measured photoelectron bands up to 20 eV, of 50 small closed-shell molecules with no metal (matched in order), G₀W₀ is off by a mean of 0.24 eV (1.6%) and at most 1.0 eV, which passes the limit of 3% that was set beforehand. On 58 measured first bands of closed shells, many with heavy atoms, G₀W₀ is off by a mean of 0.15 eV (1.3%) and at most 0.5 eV, which passes the limit of 3% that was set beforehand. Radicals' aren't checked.", "On 16 measured polarisabilities (of hydrides, halides, three metallocenes and OsO4), ωB97M-V is off by a mean of 0.31 Å³ (3.6%), which passes the limit of 6% that was set beforehand, as do its trends. It had no case like this one, so this counts as unchecked."], "vertical_ionisation_energy_eV": {"ωB97M-V": 11.08, "PBE0-D3(BJ)": 10.83, "r²SCAN-D4": 10.64, "B2GP-PLYP-D3(BJ)": 11.07, "CCSD(T)": 11.17}, "Hartree–Fock_orbitals_[binding_eV,kinetic_eV,electrons]": [[11.8, 40.9, 2, "moved to the ionisation energy"], [13.4, 45.2, 2], [17.0, 94.0, 2], [17.4, 90.9, 4], [18.6, 85.4, 4], [20.9, 103.9, 2], [21.4, 86.3, 4], [22.8, 296.8, 8], [22.9, 237.9, 2], [25.6, 85.9, 2], [43.6, 105.6, 4], [46.1, 92.0, 2], [107.4, 151.2, 6], [159.7, 79.2, 2], [311.8, 436.5, 2], [716.0, 1013.4, 6]], "BEB_cross_section_Å²": {"12 eV": 0.0809, "15 eV": 0.439, "20 eV": 1.26, "30 eV": 3.33, "50 eV": 5.72, "70 eV": 6.75, "100 eV": 7.24, "200 eV": 6.77, "500 eV": 4.66, "1000 eV": 3.05}, "its_peak": {"eV": 116, "Å²": 7.28}, "BEB_rate_coefficient_for_Maxwellian_electrons_m³_per_s": {"kT = 2 eV": {"value": 6.2e-17, "with_the_methods'_highest_and_lowest_ionisation_energies": [6e-17, 7.9e-17]}, "kT = 3 eV": {"value": 6.2e-16, "with_the_methods'_highest_and_lowest_ionisation_energies": [6e-16, 7.2e-16]}, "kT = 5 eV": {"value": 5e-15, "with_the_methods'_highest_and_lowest_ionisation_energies": [4.9e-15, 5.4e-15]}, "kT = 10 eV": {"value": 3.3e-14, "with_the_methods'_highest_and_lowest_ionisation_energies": [3.3e-14, 3.4e-14]}}, "on_G₀W₀'s_levels": {"G₀W₀_levels_[binding_eV,kinetic_eV,electrons,make-up]": [[11.2, 54.5, 2, "31% F 2p, 29% H 1s"], [12.9, 46.2, 2, "40% Zn 4s, 37% H 1s"], [14.8, 96.1, 2, "100% F 2p"], [15.3, 92.7, 4, "99% F 2p"], [16.4, 86.6, 4, "99% F 2p"], [17.8, 194.5, 2, "53% Zn 3d, 33% F 2p"], [18.3, 297.2, 8, "97% Zn 3d"], [19.3, 137.9, 2, "37% Zn 3d, 33% F 2p"], [19.5, 89.8, 4, "70% F 2p"], [22.9, 84.7, 2, "55% F 2p, 21% C 2s"], [37.5, 106.1, 4, "84% F 2s"], [40.0, 90.4, 2, "70% F 2s"], [91.6, 150.6, 6, "100% Zn 3p", "DFT's"], [138.9, 78.8, 2, "99% Zn 3s", "DFT's"], [285.5, 436.0, 2, "100% C 1s", "DFT's"], [674.3, 1012.8, 6, "100% F 1s", "DFT's"]], "BEB_cross_section_Å²": {"12 eV": 0.056, "15 eV": 0.402, "20 eV": 1.59, "30 eV": 4.09, "50 eV": 6.75, "70 eV": 7.88, "100 eV": 8.41, "200 eV": 7.85, "500 eV": 5.4, "1000 eV": 3.54}, "its_peak": {"eV": 114, "Å²": 8.45}, "BEB_rate_coefficient_for_Maxwellian_electrons_m³_per_s": {"kT = 2 eV": 6.2e-17, "kT = 3 eV": 6.9e-16, "kT = 5 eV": 5.9e-15, "kT = 10 eV": 4e-14}, "agreement": "Its first level, at 11.21 eV, is 1% above ωB97M-V's vertical ionisation energy. Its peak is 16% above that on Hartree–Fock's levels, and its rate at kT = 3 eV is 11% above theirs."}, "in_ωB97M-V": {"dipole_moment_D": 2.39, "mean_polarisability_Å³": 6.09}, "atoms_in_ωB97X-D3(BJ)_Å": "Zn 0.000 0.000 0.000; H -1.417 -0.098 0.565; F 2.773 -0.527 0.018; C 1.851 0.129 -0.738; F 1.962 -0.393 -1.990; F 2.296 1.413 -0.832", "run_times": ["ωB97X-D3(BJ) relaxations of a neutral species, with its vibrations, and its single points in four functionals and with spin–orbit coupling, and its ions at that structure, its Hartree–Fock orbitals and its dipole in small fields, in PySCF (6 atoms): 344 s on 4 vCPUs (AMD EPYC).", "ωB97X-D3(BJ) single points of a neutral and its cation, with the neutral's Hartree–Fock orbitals and G0W0 levels, in PySCF (6 atoms): 30 s on 4 vCPUs (AMD EPYC)."]}